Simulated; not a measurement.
{"material": "amorphous Be₀.₈Al₀.₂O₁.₁ on GaN", "family": "amorphous insulators on GaN and silicon carbide", "design": {"channel": "GaN", "host": "Be", "guest": "Al", "share": 0.2, "nitrogen": 0}, "what": "one periodic stack of amorphous Be₀.₈Al₀.₂O₁.₁ and GaN(0001), with two interfaces", "formula": "Al14Be56Ga120H18N120O86", "method": "Quenched from the melt with the learned potential PET-MAD, and partly relaxed in r²SCAN with the channel's inner planes held. The barriers use this stack's line-up, HSE06 edges for the channel, and dielectric-dependent PBE0 edges for the vibrating glass. The channel is two mirrored halves, whose backs are capped with hydrogen and face each other across a gap.", "check_against_measurements": {"summary": "Barriers for holes were compared with 18 photoemission values from three groups, mostly of simple oxides on GaN. A change of insulator within one group's values was 0.63 eV off, against 1.03 eV for predicting no change, but among the metal oxides alone it was hardly better than predicting no change. Barriers for electrons failed the same check (1.6 eV off, no better than no change), and oxynitrides, the interface's own dipole and the other properties are unchecked.", "properties": {"barrier for holes": {"bar": "missed, with an error in a change of 0.63 eV, where 0.5 was allowed and predicting no change gives 1.03", "least_change_taken_as_resolved": "0.65 eV"}}, "failed": {"barrier for electrons": "an error in a change of 1.63 eV, against a bar of 0.50 and 1.60 for predicting no change"}}, "known_limit": "Against 12 measured cases on GaN and SiC, ten of this method's conduction edges were within about 0.8 eV, as often high as low. MgO's was about 3 eV too low, and that of an oxide of Al and Ti 1.5 eV too high. So a change in the barrier for electrons between insulators was no better than predicting none.", "caveats": ["By our own rule, a cell is partly crystallised if its cations' strongest Bragg peak is over half a perfect crystal's. Glassy ones have 0.15 to 0.4 of it, and some lie between.", "The hybrid's gaps of these glasses can miss those of real films by about 2 eV either way. Silica's is 9.9 eV against a measured 8.9 (Afanas'ev and Stesmans, 2000), and MgO's barriers on GaN are 2.3 eV for holes and 0.1 for electrons, against a measured 1.2 and 2.8 (Supardan and colleagues, 2019)."], "quench_ps": 14.7, "partly_crystallised": false, "strongest_bragg_peak_of_the_cations": 0.293, "barriers_ev": {"electrons": 2.865, "holes": 1.982}, "r2scan_gap_at_one_k_point_ev": 2.234, "largest_force_left_ev_angstrom": 0.045, "structure_from_learned_potential": {"lattice_angstrom": [[9.567, 5.524, 0.0], [-9.567, 5.524, 0.0], [0.0, 0.0, 45.042]], "sites_fractional": [["Ga", 0.0042, 0.4968, 0.6214], ["Ga", 0.1677, 0.8304, 0.6197], ["Ga", 0.0025, 0.9964, 0.6206], ["Ga", 0.1638, 0.3221, 0.6242], ["Ga", 0.3381, 0.6682, 0.6198], ["Ga", 0.3413, 0.1654, 0.6231], ["Ga", 0.495, 0.4924, 0.6212], ["Ga", 0.6669, 0.8386, 0.6242], ["Ga", 0.5012, 0.0004, 0.6253], ["Ga", 0.6661, 0.3334, 0.6226], ["Ga", 0.8308, 0.659, 0.622], ["Ga", 0.8323, 0.1659, 0.623], ["N", 0.169, 0.6646, 0.6072], ["N", 0.3349, 0.9966, 0.6087], ["N", 0.1726, 0.1626, 0.6085], ["N", 0.3275, 0.4947, 0.6089], ["N", 0.5025, 0.8368, 0.6077], ["N", 0.5015, 0.3312, 0.6067], ["N", 0.6648, 0.6664, 0.6107], ["N", 0.8357, 0.9989, 0.609], ["N", 0.6647, 0.1663, 0.6089], ["N", 0.8365, 0.4966, 0.6083], ["N", 0.9973, 0.8264, 0.6077], ["N", 0.0012, 0.3284, 0.6089], ["Ga", 0.167, 0.6663, 0.5643], ["Ga", 0.3349, 0.0006, 0.5653], ["Ga", 0.1684, 0.1669, 0.5653], ["Ga", 0.3319, 0.4984, 0.5652], ["Ga", 0.5008, 0.835, 0.565], ["Ga", 0.5004, 0.3325, 0.5645], ["Ga", 0.6662, 0.6672, 0.5659], ["Ga", 0.8332, 0.9998, 0.5654], ["Ga", 0.6659, 0.1664, 0.5657], ["Ga", 0.8335, 0.4992, 0.565], ["Ga", 0.9995, 0.8324, 0.5646], ["Ga", 0.0003, 0.3323, 0.5654], ["N", 0.0, 0.5, 0.5511], ["N", 0.1667, 0.8333, 0.5511], ["N", 0.0, 0.0, 0.5511], ["N", 0.1667, 0.3333, 0.5511], ["N", 0.3333, 0.6667, 0.5511], ["N", 0.3333, 0.1667, 0.5511], ["N", 0.5, 0.5, 0.5511], ["N", 0.6667, 0.8333, 0.5511], ["N", 0.5, 0.0, 0.5511], ["N", 0.6667, 0.3333, 0.5511], ["N", 0.8333, 0.6667, 0.5511], ["N", 0.8333, 0.1667, 0.5511], ["Ga", 0.0, 0.5, 0.5076], ["Ga", 0.1667, 0.8333, 0.5076], ["Ga", 0.0, 0.0, 0.5076], ["Ga", 0.1667, 0.3333, 0.5076], ["Ga", 0.3333, 0.6667, 0.5076], ["Ga", 0.3333, 0.1667, 0.5076], ["Ga", 0.5, 0.5, 0.5076], ["Ga", 0.6667, 0.8333, 0.5076], ["Ga", 0.5, 0.0, 0.5076], ["Ga", 0.6667, 0.3333, 0.5076], ["Ga", 0.8333, 0.6667, 0.5076], ["Ga", 0.8333, 0.1667, 0.5076], ["N", 0.1667, 0.6667, 0.4934], ["N", 0.3333, 1.0, 0.4934], ["N", 0.1667, 0.1667, 0.4934], ["N", 0.3333, 0.5, 0.4934], ["N", 0.5, 0.8333, 0.4934], ["N", 0.5, 0.3333, 0.4934], ["N", 0.6667, 0.6667, 0.4934], ["N", 0.8333, 1.0, 0.4934], ["N", 0.6667, 0.1667, 0.4934], ["N", 0.8333, 0.5, 0.4934], ["N", 0.0, 0.8333, 0.4934], ["N", 1.0, 0.3333, 0.4934], ["Ga", 0.1667, 0.6667, 0.4499], ["Ga", 0.3333, 1.0, 0.4499], ["Ga", 0.1667, 0.1667, 0.4499], ["Ga", 0.3333, 0.5, 0.4499], ["Ga", 0.5, 0.8333, 0.4499], ["Ga", 0.5, 0.3333, 0.4499], ["Ga", 0.6667, 0.6667, 0.4499], ["Ga", 0.8333, 1.0, 0.4499], ["Ga", 0.6667, 0.1667, 0.4499], ["Ga", 0.8333, 0.5, 0.4499], ["Ga", 0.0, 0.8333, 0.4499], ["Ga", 1.0, 0.3333, 0.4499], ["N", 0.0, 0.5, 0.4357], ["N", 0.1667, 0.8333, 0.4357], ["N", 0.0, 0.0, 0.4357], ["N", 0.1667, 0.3333, 0.4357], ["N", 0.3333, 0.6667, 0.4357], ["N", 0.3333, 0.1667, 0.4357], ["N", 0.5, 0.5, 0.4357], ["N", 0.6667, 0.8333, 0.4357], ["N", 0.5, 0.0, 0.4357], ["N", 0.6667, 0.3333, 0.4357], ["N", 0.8333, 0.6667, 0.4357], ["N", 0.8333, 0.1667, 0.4357], ["Ga", 0.0, 0.5, 0.3923], ["Ga", 0.1667, 0.8333, 0.3923], ["Ga", 0.0, 0.0, 0.3923], ["Ga", 0.1667, 0.3333, 0.3923], ["Ga", 0.3333, 0.6667, 0.3923], ["Ga", 0.3333, 0.1667, 0.3923], ["Ga", 0.5, 0.5, 0.3923], ["Ga", 0.6667, 0.8333, 0.3923], ["Ga", 0.5, 0.0, 0.3923], ["Ga", 0.6667, 0.3333, 0.3923], ["Ga", 0.8333, 0.6667, 0.3923], ["Ga", 0.8333, 0.1667, 0.3923], ["N", 0.1667, 0.6667, 0.3781], ["N", 0.3333, 1.0, 0.3781], ["N", 0.1667, 0.1667, 0.3781], ["N", 0.3333, 0.5, 0.3781], ["N", 0.5, 0.8333, 0.3781], ["N", 0.5, 0.3333, 0.3781], ["N", 0.6667, 0.6667, 0.3781], ["N", 0.8333, 1.0, 0.3781], ["N", 0.6667, 0.1667, 0.3781], ["N", 0.8333, 0.5, 0.3781], ["N", 0.0, 0.8333, 0.3781], ["N", 1.0, 0.3333, 0.3781], ["H", 0.3333, 1.0, 0.3554], ["H", 0.1667, 0.1667, 0.3554], ["H", 0.3333, 0.5, 0.3554], ["H", 0.5, 0.8333, 0.3554], ["H", 0.6667, 0.6667, 0.3554], ["H", 0.6667, 0.1667, 0.3554], ["H", 0.8333, 0.5, 0.3554], ["H", 0.0, 0.8333, 0.3554], ["H", 1.0, 0.3333, 0.3554], ["Ga", 0.9979, 0.5058, 0.9999], ["Ga", 0.1682, 0.8339, 0.9998], ["Ga", 0.9984, 0.0026, 0.0018], ["Ga", 0.1659, 0.3361, 0.9994], ["Ga", 0.3299, 0.6755, 0.0021], ["Ga", 0.3289, 0.1657, 0.0011], ["Ga", 0.5013, 0.5059, 0.0002], ["Ga", 0.6737, 0.8341, 0.9987], ["Ga", 0.5054, 0.0056, 0.001], ["Ga", 0.6706, 0.3376, 0.9976], ["Ga", 0.8335, 0.6673, 0.9998], ["Ga", 0.8304, 0.1615, 0.9995], ["N", 0.1638, 0.6694, 0.0162], ["N", 0.3356, 0.002, 0.0146], ["N", 0.1672, 0.1724, 0.0148], ["N", 0.3319, 0.5035, 0.0142], ["N", 0.5054, 0.8371, 0.0129], ["N", 0.4996, 0.3347, 0.0117], ["N", 0.6671, 0.667, 0.0148], ["N", 0.8328, 0.0001, 0.0159], ["N", 0.6698, 0.1729, 0.0142], ["N", 0.8302, 0.5006, 0.0151], ["N", 0.0019, 0.8356, 0.0133], ["N", 0.9979, 0.3342, 0.0119], ["Ga", 0.1658, 0.667, 0.0584], ["Ga", 0.3336, 0.9998, 0.0578], ["Ga", 0.1669, 0.1679, 0.058], ["Ga", 0.333, 0.5001, 0.0575], ["Ga", 0.5016, 0.834, 0.0572], ["Ga", 0.501, 0.3339, 0.0567], ["Ga", 0.667, 0.6669, 0.0576], ["Ga", 0.8327, 0.9997, 0.0582], ["Ga", 0.6679, 0.1685, 0.0574], ["Ga", 0.8327, 0.4999, 0.0575], ["Ga", 0.0002, 0.833, 0.0573], ["Ga", 0.9996, 0.3334, 0.0567], ["N", 0.0, 0.5, 0.0719], ["N", 0.1667, 0.8333, 0.0719], ["N", 0.0, 0.0, 0.0719], ["N", 0.1667, 0.3333, 0.0719], ["N", 0.3333, 0.6667, 0.0719], ["N", 0.3333, 0.1667, 0.0719], ["N", 0.5, 0.5, 0.0719], ["N", 0.6667, 0.8333, 0.0719], ["N", 0.5, 0.0, 0.0719], ["N", 0.6667, 0.3333, 0.0719], ["N", 0.8333, 0.6667, 0.0719], ["N", 0.8333, 0.1667, 0.0719], ["Ga", 0.0, 0.5, 0.1153], ["Ga", 0.1667, 0.8333, 0.1153], ["Ga", 0.0, 0.0, 0.1153], ["Ga", 0.1667, 0.3333, 0.1153], ["Ga", 0.3333, 0.6667, 0.1153], ["Ga", 0.3333, 0.1667, 0.1153], ["Ga", 0.5, 0.5, 0.1153], ["Ga", 0.6667, 0.8333, 0.1153], ["Ga", 0.5, 0.0, 0.1153], ["Ga", 0.6667, 0.3333, 0.1153], ["Ga", 0.8333, 0.6667, 0.1153], ["Ga", 0.8333, 0.1667, 0.1153], ["N", 0.1667, 0.6667, 0.1295], ["N", 0.3333, 1.0, 0.1295], ["N", 0.1667, 0.1667, 0.1295], ["N", 0.3333, 0.5, 0.1295], ["N", 0.5, 0.8333, 0.1295], ["N", 0.5, 0.3333, 0.1295], ["N", 0.6667, 0.6667, 0.1295], ["N", 0.8333, 1.0, 0.1295], ["N", 0.6667, 0.1667, 0.1295], ["N", 0.8333, 0.5, 0.1295], ["N", 0.0, 0.8333, 0.1295], ["N", 1.0, 0.3333, 0.1295], ["Ga", 0.1667, 0.6667, 0.173], ["Ga", 0.3333, 1.0, 0.173], ["Ga", 0.1667, 0.1667, 0.173], ["Ga", 0.3333, 0.5, 0.173], ["Ga", 0.5, 0.8333, 0.173], ["Ga", 0.5, 0.3333, 0.173], ["Ga", 0.6667, 0.6667, 0.173], ["Ga", 0.8333, 1.0, 0.173], ["Ga", 0.6667, 0.1667, 0.173], ["Ga", 0.8333, 0.5, 0.173], ["Ga", 0.0, 0.8333, 0.173], ["Ga", 1.0, 0.3333, 0.173], ["N", 0.0, 0.5, 0.1872], ["N", 0.1667, 0.8333, 0.1872], ["N", 0.0, 0.0, 0.1872], ["N", 0.1667, 0.3333, 0.1872], ["N", 0.3333, 0.6667, 0.1872], ["N", 0.3333, 0.1667, 0.1872], ["N", 0.5, 0.5, 0.1872], ["N", 0.6667, 0.8333, 0.1872], ["N", 0.5, 0.0, 0.1872], ["N", 0.6667, 0.3333, 0.1872], ["N", 0.8333, 0.6667, 0.1872], ["N", 0.8333, 0.1667, 0.1872], ["Ga", 0.0, 0.5, 0.2306], ["Ga", 0.1667, 0.8333, 0.2306], ["Ga", 0.0, 0.0, 0.2306], ["Ga", 0.1667, 0.3333, 0.2306], ["Ga", 0.3333, 0.6667, 0.2306], ["Ga", 0.3333, 0.1667, 0.2306], ["Ga", 0.5, 0.5, 0.2306], ["Ga", 0.6667, 0.8333, 0.2306], ["Ga", 0.5, 0.0, 0.2306], ["Ga", 0.6667, 0.3333, 0.2306], ["Ga", 0.8333, 0.6667, 0.2306], ["Ga", 0.8333, 0.1667, 0.2306], ["N", 0.1667, 0.6667, 0.2449], ["N", 0.3333, 1.0, 0.2449], ["N", 0.1667, 0.1667, 0.2449], ["N", 0.3333, 0.5, 0.2449], ["N", 0.5, 0.8333, 0.2449], ["N", 0.5, 0.3333, 0.2449], ["N", 0.6667, 0.6667, 0.2449], ["N", 0.8333, 1.0, 0.2449], ["N", 0.6667, 0.1667, 0.2449], ["N", 0.8333, 0.5, 0.2449], ["N", 0.0, 0.8333, 0.2449], ["N", 1.0, 0.3333, 0.2449], ["H", 0.3333, 1.0, 0.2675], ["H", 0.1667, 0.1667, 0.2675], ["H", 0.3333, 0.5, 0.2675], ["H", 0.5, 0.8333, 0.2675], ["H", 0.6667, 0.6667, 0.2675], ["H", 0.6667, 0.1667, 0.2675], ["H", 0.8333, 0.5, 0.2675], ["H", 0.0, 0.8333, 0.2675], ["H", 1.0, 0.3333, 0.2675], ["O", 0.6447, 0.911, 0.8765], ["Be", 0.5874, 0.6915, 0.7286], ["O", 0.1521, 0.3535, 0.7844], ["Be", 0.6995, 0.6432, 0.7711], ["Be", 0.6988, 0.3311, 0.9229], ["Al", 0.191, 0.6764, 0.6748], ["O", 0.859, 0.4665, 0.7041], ["O", 0.4374, 0.702, 0.7866], ["O", 0.9657, 0.3566, 0.8943], ["Be", 0.3765, 0.4984, 0.8677], ["O", 0.608, 0.5767, 0.7438], ["Be", 0.1567, 0.6662, 0.9488], ["O", 0.9507, 0.6138, 0.7565], ["O", 0.3874, 0.1677, 0.663], ["O", 0.581, 0.2966, 0.8943], ["Be", 0.4383, 0.7969, 0.8138], ["O", 0.0297, 0.0709, 0.7767], ["Al", 0.3426, 0.0012, 0.9467], ["Be", 0.8464, 0.1885, 0.6943], ["Be", 0.7553, 0.2711, 0.8371], ["O", 0.348, 0.6925, 0.6617], ["Al", 0.1405, 0.7073, 0.8417], ["O", 0.2122, 0.8355, 0.9595], ["O", 0.2812, 0.1157, 0.9608], ["Be", 0.524, 0.5181, 0.929], ["O", 0.6505, 0.5201, 0.8613], ["Al", 0.9857, 0.5348, 0.894], ["O", 0.0003, 0.6077, 0.8148], ["O", 0.0022, 0.0397, 0.962], ["O", 0.9865, 0.3192, 0.7028], ["Be", 0.8442, 0.9932, 0.9479], ["Al", 0.9874, 0.7884, 0.7499], ["Be", 0.9434, 0.7879, 0.8729], ["O", 0.6336, 0.8618, 0.6637], ["O", 0.0663, 0.9247, 0.8854], ["O", 0.5081, 0.6405, 0.8697], ["Be", 0.2051, 0.9883, 0.868], ["Be", 0.8328, 0.7936, 0.8014], ["O", 0.2897, 0.6433, 0.9618], ["O", 0.1599, 0.918, 0.7594], ["O", 0.29, 0.1556, 0.8659], ["O", 0.9409, 0.0544, 0.8586], ["O", 0.75, 0.0509, 0.7716], ["Be", 0.0713, 0.303, 0.8134], ["Be", 0.7032, 0.4323, 0.8776], ["Be", 0.666, 0.1037, 0.9453], ["O", 0.2788, 0.7178, 0.8189], ["O", 0.1388, 0.6422, 0.9149], ["O", 0.5053, 0.0097, 0.6671], ["Al", 0.005, 0.8143, 0.6753], ["O", 0.2308, 0.1539, 0.8092], ["Be", 0.5465, 0.1314, 0.895], ["O", 0.8574, 0.6557, 0.6637], ["O", 0.1555, 0.5772, 0.7694], ["O", 0.0242, 0.8408, 0.7126], ["O", 0.2396, 0.8829, 0.8546], ["O", 0.1643, 0.1202, 0.7088], ["O", 0.3517, 0.8157, 0.7475], ["Be", 0.7742, 0.9105, 0.8853], ["Be", 0.0979, 0.4131, 0.872], ["O", 0.5069, 0.3303, 0.804], ["Be", 0.8894, 0.5561, 0.84], ["O", 0.2543, 0.3853, 0.7123], ["Be", 0.3775, 0.9076, 0.8691], ["Be", 0.9993, 0.4649, 0.6952], ["O", 0.6611, 0.3808, 0.6621], ["Be", 0.3308, 0.5319, 0.9605], ["O", 0.512, 0.0374, 0.9595], ["O", 0.9966, 0.5584, 0.9615], ["O", 0.6048, 0.8268, 0.7417], ["O", 0.1519, 0.1717, 0.9156], ["Be", 0.2977, 0.2421, 0.8383], ["Be", 0.2793, 0.6319, 0.7926], ["O", 0.795, 0.1467, 0.6621], ["Be", 0.8203, 0.2293, 0.8907], ["O", 0.6936, 0.1784, 0.9142], ["O", 0.127, 0.2539, 0.6633], ["Be", 0.8802, 0.9149, 0.8398], ["Al", 0.5927, 0.2596, 0.7842], ["Be", 0.4693, 0.7855, 0.7582], ["O", 0.3852, 0.0705, 0.911], ["Be", 0.1698, 0.9887, 0.7197], ["O", 0.4366, 0.1097, 0.7736], ["Be", 0.0874, 0.0089, 0.8007], ["O", 0.792, 0.9125, 0.8099], ["O", 0.6664, 0.3704, 0.7524], ["Al", 0.0173, 0.0491, 0.8929], ["Be", 0.2665, 0.2554, 0.7261], ["O", 0.917, 0.186, 0.8085], ["O", 0.0469, 0.5183, 0.6613], ["O", 0.3799, 0.4064, 0.8417], ["O", 0.7066, 0.3644, 0.9572], ["Be", 0.5089, 0.7741, 0.8778], ["Be", 0.702, 0.9876, 0.7396], ["Be", 0.6538, 0.6464, 0.8788], ["Be", 0.5018, 0.3261, 0.6736], ["O", 0.0787, 0.3159, 0.8462], ["O", 0.567, 0.9323, 0.8215], ["O", 0.7306, 0.8375, 0.9599], ["Be", 0.5755, 0.4265, 0.7362], ["Be", 0.028, 0.5951, 0.7829], ["O", 0.4071, 0.3797, 0.9141], ["O", 0.5141, 0.0471, 0.8664], ["Be", 0.9245, 0.1769, 0.8451], ["Be", 0.6554, 0.0143, 0.6769], ["Be", 0.1209, 0.3238, 0.6933], ["Al", 0.4163, 0.4682, 0.6951], ["O", 0.4789, 0.5438, 0.9603], ["Be", 0.36, 0.2075, 0.7858], ["O", 0.5009, 0.6471, 0.7], ["Be", 0.7341, 0.7134, 0.9438], ["O", 0.7882, 0.1006, 0.9605], ["O", 0.7223, 0.0654, 0.7107], ["O", 0.8628, 0.988, 0.9129], ["O", 0.0266, 0.9742, 0.6609], ["O", 0.8186, 0.4826, 0.9105], ["O", 0.3232, 0.006, 0.7123], ["O", 0.2484, 0.4668, 0.8907], ["O", 0.966, 0.6638, 0.866], ["O", 0.7919, 0.4089, 0.8514], ["O", 0.9134, 0.3499, 0.7626], ["O", 0.7811, 0.1693, 0.8572], ["Al", 0.5586, 0.4829, 0.8272], ["Be", 0.8217, 0.213, 0.7852], ["Be", 0.6807, 0.9492, 0.8008], ["Be", 0.2159, 0.6729, 0.7402], ["O", 0.4473, 0.4332, 0.6593], ["O", 0.6535, 0.6374, 0.915], ["Be", 0.1702, 0.2186, 0.7778], ["O", 0.1475, 0.6135, 0.7108], ["Be", 0.1164, 0.1175, 0.6771], ["O", 0.3735, 0.776, 0.8823], ["Be", 0.4963, 0.7434, 0.6762], ["Al", 0.335, 0.9679, 0.7501], ["Be", 0.2389, 0.6418, 0.8911], ["Be", 0.4035, 0.0545, 0.682], ["Be", 0.7921, 0.5, 0.6774], ["O", 0.8122, 0.6463, 0.9592], ["Be", 0.0733, 0.4086, 0.7665], ["Be", 0.8925, 0.0517, 0.7888], ["O", 0.8423, 0.778, 0.7665], ["O", 0.8047, 0.7963, 0.8684], ["O", 0.6854, 0.6243, 0.8048], ["Be", 0.6266, 0.0122, 0.8549], ["O", 0.4859, 0.3627, 0.7085], ["O", 0.2081, 0.3751, 0.9572], ["O", 0.1233, 0.5669, 0.8644], ["Al", 0.8434, 0.4415, 0.7425], ["Be", 0.8442, 0.5261, 0.9482], ["O", 0.9821, 0.8778, 0.82], ["Al", 0.2351, 0.3531, 0.9197], ["O", 0.1562, 0.8086, 0.6619], ["Be", 0.1446, 0.1077, 0.948], ["Al", 0.3979, 0.23, 0.8975], ["O", 0.3022, 0.2511, 0.7584], ["O", 0.7179, 0.2438, 0.8037]]}, "structure_after_r2scan": {"lattice_angstrom": [[9.567, 5.524, 0.0], [-9.567, 5.524, 0.0], [0.0, 0.0, 45.042]], "sites_fractional": [["Ga", 0.0037, 0.4969, 0.6216], ["Ga", 0.1667, 0.8304, 0.62], ["Ga", 0.0017, 0.9965, 0.6208], ["Ga", 0.1626, 0.3215, 0.6245], ["Ga", 0.3371, 0.6681, 0.6202], ["Ga", 0.3408, 0.1658, 0.6233], ["Ga", 0.4939, 0.4924, 0.6215], ["Ga", 0.6657, 0.8385, 0.6245], ["Ga", 0.5001, 0.0003, 0.6255], ["Ga", 0.6657, 0.3334, 0.6227], ["Ga", 0.8296, 0.659, 0.6221], ["Ga", 0.8313, 0.1658, 0.6232], ["N", 0.1685, 0.665, 0.6073], ["N", 0.334, 0.9966, 0.6088], ["N", 0.1717, 0.1625, 0.6085], ["N", 0.3265, 0.4946, 0.609], ["N", 0.5016, 0.8367, 0.6079], ["N", 0.501, 0.3316, 0.6068], ["N", 0.6638, 0.6664, 0.6107], ["N", 0.8348, 0.9989, 0.6092], ["N", 0.6638, 0.1659, 0.6089], ["N", 0.8361, 0.4969, 0.6083], ["N", 0.9966, 0.8263, 0.6078], ["N", 0.0004, 0.3284, 0.609], ["Ga", 0.1669, 0.6663, 0.5645], ["Ga", 0.3347, 0.0005, 0.5655], ["Ga", 0.1684, 0.1669, 0.5654], ["Ga", 0.3316, 0.4985, 0.5654], ["Ga", 0.5008, 0.8351, 0.5652], ["Ga", 0.5002, 0.3326, 0.5647], ["Ga", 0.6662, 0.6673, 0.566], ["Ga", 0.833, 0.9998, 0.5656], ["Ga", 0.6656, 0.1664, 0.5658], ["Ga", 0.8334, 0.4991, 0.5651], ["Ga", 0.9994, 0.8323, 0.5647], ["Ga", 0.0001, 0.3322, 0.5656], ["N", 0.0, 0.5, 0.5511], ["N", 0.1667, 0.8333, 0.5511], ["N", 0.0, 0.0, 0.5511], ["N", 0.1667, 0.3333, 0.5511], ["N", 0.3333, 0.6667, 0.5511], ["N", 0.3333, 0.1667, 0.5511], ["N", 0.5, 0.5, 0.5511], ["N", 0.6667, 0.8333, 0.5511], ["N", 0.5, 0.0, 0.5511], ["N", 0.6667, 0.3333, 0.5511], ["N", 0.8333, 0.6667, 0.5511], ["N", 0.8333, 0.1667, 0.5511], ["Ga", 0.0, 0.5, 0.5076], ["Ga", 0.1667, 0.8333, 0.5076], ["Ga", 0.0, 0.0, 0.5076], ["Ga", 0.1667, 0.3333, 0.5076], ["Ga", 0.3333, 0.6667, 0.5076], ["Ga", 0.3333, 0.1667, 0.5076], ["Ga", 0.5, 0.5, 0.5076], ["Ga", 0.6667, 0.8333, 0.5076], ["Ga", 0.5, 0.0, 0.5076], ["Ga", 0.6667, 0.3333, 0.5076], ["Ga", 0.8333, 0.6667, 0.5076], ["Ga", 0.8333, 0.1667, 0.5076], ["N", 0.1667, 0.6667, 0.4934], ["N", 0.3333, 1.0, 0.4934], ["N", 0.1667, 0.1667, 0.4934], ["N", 0.3333, 0.5, 0.4934], ["N", 0.5, 0.8333, 0.4934], ["N", 0.5, 0.3333, 0.4934], ["N", 0.6667, 0.6667, 0.4934], ["N", 0.8333, 1.0, 0.4934], ["N", 0.6667, 0.1667, 0.4934], ["N", 0.8333, 0.5, 0.4934], ["N", 0.0, 0.8333, 0.4934], ["N", 1.0, 0.3333, 0.4934], ["Ga", 0.1667, 0.6667, 0.4499], ["Ga", 0.3333, 1.0, 0.4499], ["Ga", 0.1667, 0.1667, 0.4499], ["Ga", 0.3333, 0.5, 0.4499], ["Ga", 0.5, 0.8333, 0.4499], ["Ga", 0.5, 0.3333, 0.4499], ["Ga", 0.6667, 0.6667, 0.4499], ["Ga", 0.8333, 1.0, 0.4499], ["Ga", 0.6667, 0.1667, 0.4499], ["Ga", 0.8333, 0.5, 0.4499], ["Ga", 0.0, 0.8333, 0.4499], ["Ga", 1.0, 0.3333, 0.4499], ["N", 0.0, 0.5, 0.4357], ["N", 0.1667, 0.8333, 0.4357], ["N", 0.0, 0.0, 0.4357], ["N", 0.1667, 0.3333, 0.4357], ["N", 0.3333, 0.6667, 0.4357], ["N", 0.3333, 0.1667, 0.4357], ["N", 0.5, 0.5, 0.4357], ["N", 0.6667, 0.8333, 0.4357], ["N", 0.5, 0.0, 0.4357], ["N", 0.6667, 0.3333, 0.4357], ["N", 0.8333, 0.6667, 0.4357], ["N", 0.8333, 0.1667, 0.4357], ["Ga", 0.0, 0.5, 0.3923], ["Ga", 0.1667, 0.8333, 0.3923], ["Ga", 0.0, 0.0, 0.3923], ["Ga", 0.1667, 0.3333, 0.3923], ["Ga", 0.3333, 0.6667, 0.3923], ["Ga", 0.3333, 0.1667, 0.3923], ["Ga", 0.5, 0.5, 0.3923], ["Ga", 0.6667, 0.8333, 0.3923], ["Ga", 0.5, 0.0, 0.3923], ["Ga", 0.6667, 0.3333, 0.3923], ["Ga", 0.8333, 0.6667, 0.3923], ["Ga", 0.8333, 0.1667, 0.3923], ["N", 0.1667, 0.6667, 0.3781], ["N", 0.3333, 1.0, 0.3781], ["N", 0.1667, 0.1667, 0.3781], ["N", 0.3333, 0.5, 0.3781], ["N", 0.5, 0.8333, 0.3781], ["N", 0.5, 0.3333, 0.3781], ["N", 0.6667, 0.6667, 0.3781], ["N", 0.8333, 1.0, 0.3781], ["N", 0.6667, 0.1667, 0.3781], ["N", 0.8333, 0.5, 0.3781], ["N", 0.0, 0.8333, 0.3781], ["N", 1.0, 0.3333, 0.3781], ["H", 0.3333, 1.0, 0.3554], ["H", 0.1667, 0.1667, 0.3554], ["H", 0.3333, 0.5, 0.3554], ["H", 0.5, 0.8333, 0.3554], ["H", 0.6667, 0.6667, 0.3554], ["H", 0.6667, 0.1667, 0.3554], ["H", 0.8333, 0.5, 0.3554], ["H", 0.0, 0.8333, 0.3554], ["H", 1.0, 0.3333, 0.3554], ["Ga", 0.9974, 0.5057, 0.0003], ["Ga", 0.1685, 0.8347, 0.0003], ["Ga", 0.9981, 0.0026, 0.0022], ["Ga", 0.1663, 0.3367, 0.9994], ["Ga", 0.3295, 0.6752, 0.0022], ["Ga", 0.3286, 0.1655, 0.0012], ["Ga", 0.5006, 0.5067, 0.0003], ["Ga", 0.6736, 0.8341, 0.9989], ["Ga", 0.5054, 0.0058, 0.0011], ["Ga", 0.6703, 0.3378, 0.9981], ["Ga", 0.8331, 0.6671, 0.0001], ["Ga", 0.8302, 0.1616, 0.9997], ["N", 0.1638, 0.6697, 0.0164], ["N", 0.3361, 0.0026, 0.0149], ["N", 0.1671, 0.1727, 0.0149], ["N", 0.3316, 0.5037, 0.0145], ["N", 0.5053, 0.8373, 0.013], ["N", 0.4991, 0.3353, 0.0119], ["N", 0.667, 0.6673, 0.015], ["N", 0.8325, 0.0002, 0.0161], ["N", 0.6697, 0.1728, 0.0143], ["N", 0.83, 0.5007, 0.0154], ["N", 0.0018, 0.8357, 0.0136], ["N", 0.9981, 0.3344, 0.0121], ["Ga", 0.1659, 0.6669, 0.0585], ["Ga", 0.3336, 0.9999, 0.0579], ["Ga", 0.1668, 0.168, 0.058], ["Ga", 0.333, 0.5001, 0.0576], ["Ga", 0.5017, 0.8341, 0.0572], ["Ga", 0.5008, 0.334, 0.0567], ["Ga", 0.667, 0.6671, 0.0576], ["Ga", 0.8327, 0.9998, 0.0582], ["Ga", 0.6676, 0.1683, 0.0574], ["Ga", 0.8326, 0.5, 0.0577], ["Ga", 0.0001, 0.833, 0.0573], ["Ga", 0.9996, 0.3334, 0.0567], ["N", 0.0, 0.5, 0.0719], ["N", 0.1667, 0.8333, 0.0719], ["N", 0.0, 0.0, 0.0719], ["N", 0.1667, 0.3333, 0.0719], ["N", 0.3333, 0.6667, 0.0719], ["N", 0.3333, 0.1667, 0.0719], ["N", 0.5, 0.5, 0.0719], ["N", 0.6667, 0.8333, 0.0719], ["N", 0.5, 0.0, 0.0719], ["N", 0.6667, 0.3333, 0.0719], ["N", 0.8333, 0.6667, 0.0719], ["N", 0.8333, 0.1667, 0.0719], ["Ga", 0.0, 0.5, 0.1153], ["Ga", 0.1667, 0.8333, 0.1153], ["Ga", 0.0, 0.0, 0.1153], ["Ga", 0.1667, 0.3333, 0.1153], ["Ga", 0.3333, 0.6667, 0.1153], ["Ga", 0.3333, 0.1667, 0.1153], ["Ga", 0.5, 0.5, 0.1153], ["Ga", 0.6667, 0.8333, 0.1153], ["Ga", 0.5, 0.0, 0.1153], ["Ga", 0.6667, 0.3333, 0.1153], ["Ga", 0.8333, 0.6667, 0.1153], ["Ga", 0.8333, 0.1667, 0.1153], ["N", 0.1667, 0.6667, 0.1295], ["N", 0.3333, 1.0, 0.1295], ["N", 0.1667, 0.1667, 0.1295], ["N", 0.3333, 0.5, 0.1295], ["N", 0.5, 0.8333, 0.1295], ["N", 0.5, 0.3333, 0.1295], ["N", 0.6667, 0.6667, 0.1295], ["N", 0.8333, 1.0, 0.1295], ["N", 0.6667, 0.1667, 0.1295], ["N", 0.8333, 0.5, 0.1295], ["N", 0.0, 0.8333, 0.1295], ["N", 1.0, 0.3333, 0.1295], ["Ga", 0.1667, 0.6667, 0.173], ["Ga", 0.3333, 1.0, 0.173], ["Ga", 0.1667, 0.1667, 0.173], ["Ga", 0.3333, 0.5, 0.173], ["Ga", 0.5, 0.8333, 0.173], ["Ga", 0.5, 0.3333, 0.173], ["Ga", 0.6667, 0.6667, 0.173], ["Ga", 0.8333, 1.0, 0.173], ["Ga", 0.6667, 0.1667, 0.173], ["Ga", 0.8333, 0.5, 0.173], ["Ga", 0.0, 0.8333, 0.173], ["Ga", 1.0, 0.3333, 0.173], ["N", 0.0, 0.5, 0.1872], ["N", 0.1667, 0.8333, 0.1872], ["N", 0.0, 0.0, 0.1872], ["N", 0.1667, 0.3333, 0.1872], ["N", 0.3333, 0.6667, 0.1872], ["N", 0.3333, 0.1667, 0.1872], ["N", 0.5, 0.5, 0.1872], ["N", 0.6667, 0.8333, 0.1872], ["N", 0.5, 0.0, 0.1872], ["N", 0.6667, 0.3333, 0.1872], ["N", 0.8333, 0.6667, 0.1872], ["N", 0.8333, 0.1667, 0.1872], ["Ga", 0.0, 0.5, 0.2306], ["Ga", 0.1667, 0.8333, 0.2306], ["Ga", 0.0, 0.0, 0.2306], ["Ga", 0.1667, 0.3333, 0.2306], ["Ga", 0.3333, 0.6667, 0.2306], ["Ga", 0.3333, 0.1667, 0.2306], ["Ga", 0.5, 0.5, 0.2306], ["Ga", 0.6667, 0.8333, 0.2306], ["Ga", 0.5, 0.0, 0.2306], ["Ga", 0.6667, 0.3333, 0.2306], ["Ga", 0.8333, 0.6667, 0.2306], ["Ga", 0.8333, 0.1667, 0.2306], ["N", 0.1667, 0.6667, 0.2449], ["N", 0.3333, 1.0, 0.2449], ["N", 0.1667, 0.1667, 0.2449], ["N", 0.3333, 0.5, 0.2449], ["N", 0.5, 0.8333, 0.2449], ["N", 0.5, 0.3333, 0.2449], ["N", 0.6667, 0.6667, 0.2449], ["N", 0.8333, 1.0, 0.2449], ["N", 0.6667, 0.1667, 0.2449], ["N", 0.8333, 0.5, 0.2449], ["N", 0.0, 0.8333, 0.2449], ["N", 1.0, 0.3333, 0.2449], ["H", 0.3333, 1.0, 0.2675], ["H", 0.1667, 0.1667, 0.2675], ["H", 0.3333, 0.5, 0.2675], ["H", 0.5, 0.8333, 0.2675], ["H", 0.6667, 0.6667, 0.2675], ["H", 0.6667, 0.1667, 0.2675], ["H", 0.8333, 0.5, 0.2675], ["H", 0.0, 0.8333, 0.2675], ["H", 1.0, 0.3333, 0.2675], ["O", 0.6427, 0.9116, 0.8781], ["Be", 0.5866, 0.6927, 0.7291], ["O", 0.1519, 0.3569, 0.7844], ["Be", 0.6984, 0.6472, 0.7721], ["Be", 0.699, 0.3327, 0.9233], ["Al", 0.1896, 0.6768, 0.6752], ["O", 0.8576, 0.4686, 0.7045], ["O", 0.4365, 0.7045, 0.7866], ["O", 0.9666, 0.36, 0.895], ["Be", 0.3728, 0.4984, 0.8678], ["O", 0.6073, 0.5791, 0.7447], ["Be", 0.1539, 0.6681, 0.9496], ["O", 0.9499, 0.6167, 0.7571], ["O", 0.3874, 0.1699, 0.6632], ["O", 0.5819, 0.2983, 0.8947], ["Be", 0.4385, 0.7977, 0.8143], ["O", 0.0289, 0.0735, 0.7777], ["Al", 0.3431, 0.0008, 0.9468], ["Be", 0.845, 0.1905, 0.6944], ["Be", 0.7552, 0.2714, 0.8376], ["O", 0.3463, 0.6922, 0.662], ["Al", 0.1404, 0.7098, 0.8419], ["O", 0.2125, 0.8367, 0.9602], ["O", 0.2799, 0.1136, 0.9611], ["Be", 0.523, 0.518, 0.9295], ["O", 0.649, 0.5213, 0.8615], ["Al", 0.9836, 0.5359, 0.8945], ["O", 0.9998, 0.6085, 0.8153], ["O", 0.001, 0.0374, 0.9624], ["O", 0.9856, 0.3206, 0.7031], ["Be", 0.8443, 0.9937, 0.9483], ["Al", 0.9848, 0.7903, 0.7502], ["Be", 0.9412, 0.7881, 0.8735], ["O", 0.632, 0.8616, 0.6641], ["O", 0.0647, 0.9243, 0.8862], ["O", 0.504, 0.6418, 0.8704], ["Be", 0.2026, 0.9894, 0.8684], ["Be", 0.8327, 0.7974, 0.8023], ["O", 0.2877, 0.6433, 0.9621], ["O", 0.1592, 0.9198, 0.758], ["O", 0.2894, 0.1569, 0.8666], ["O", 0.9532, 0.0652, 0.8581], ["O", 0.7479, 0.0527, 0.772], ["Be", 0.0693, 0.3097, 0.8132], ["Be", 0.7007, 0.4323, 0.8775], ["Be", 0.6663, 0.1046, 0.9455], ["O", 0.2792, 0.7187, 0.8198], ["O", 0.1339, 0.6492, 0.9158], ["O", 0.5038, 0.0097, 0.6673], ["Al", 0.002, 0.8138, 0.6755], ["O", 0.2306, 0.157, 0.8099], ["Be", 0.5492, 0.134, 0.8953], ["O", 0.8541, 0.6556, 0.6638], ["O", 0.1554, 0.5812, 0.7698], ["O", 0.0172, 0.8387, 0.7127], ["O", 0.2396, 0.8852, 0.8552], ["O", 0.1554, 0.1167, 0.7096], ["O", 0.3512, 0.8186, 0.7475], ["Be", 0.7649, 0.9012, 0.888], ["Be", 0.1015, 0.4185, 0.8727], ["O", 0.5062, 0.3329, 0.804], ["Be", 0.8879, 0.5568, 0.8404], ["O", 0.2529, 0.3838, 0.7124], ["Be", 0.3793, 0.9149, 0.8697], ["Be", 0.997, 0.4659, 0.6955], ["O", 0.6612, 0.3804, 0.662], ["Be", 0.3295, 0.533, 0.9601], ["O", 0.5123, 0.0372, 0.9598], ["O", 0.995, 0.5589, 0.9623], ["O", 0.6042, 0.8287, 0.742], ["O", 0.1497, 0.1682, 0.9163], ["Be", 0.2983, 0.2443, 0.8389], ["Be", 0.2788, 0.6347, 0.793], ["O", 0.7937, 0.1474, 0.6623], ["Be", 0.8224, 0.2312, 0.8912], ["O", 0.6948, 0.1801, 0.9145], ["O", 0.1245, 0.2535, 0.6636], ["Be", 0.8817, 0.9215, 0.8407], ["Al", 0.5917, 0.2612, 0.7846], ["Be", 0.468, 0.7876, 0.7582], ["O", 0.3869, 0.0709, 0.9113], ["Be", 0.1655, 0.9865, 0.7202], ["O", 0.435, 0.1127, 0.7736], ["Be", 0.0848, 0.0145, 0.8026], ["O", 0.7922, 0.9173, 0.8109], ["O", 0.6664, 0.3728, 0.753], ["Al", 0.0158, 0.0494, 0.8929], ["Be", 0.2531, 0.2511, 0.7272], ["O", 0.9163, 0.1899, 0.8086], ["O", 0.0457, 0.5191, 0.6616], ["O", 0.3802, 0.4081, 0.842], ["O", 0.7051, 0.3636, 0.9577], ["Be", 0.5058, 0.7753, 0.879], ["Be", 0.7012, 0.9894, 0.7399], ["Be", 0.65, 0.646, 0.879], ["Be", 0.5033, 0.3284, 0.6736], ["O", 0.0765, 0.3269, 0.8456], ["O", 0.5665, 0.9326, 0.8225], ["O", 0.73, 0.8379, 0.9602], ["Be", 0.5777, 0.43, 0.7366], ["Be", 0.027, 0.5972, 0.7833], ["O", 0.4074, 0.3766, 0.9157], ["O", 0.5169, 0.0525, 0.8664], ["Be", 0.9278, 0.1827, 0.8452], ["Be", 0.6542, 0.0154, 0.6772], ["Be", 0.1199, 0.3256, 0.6932], ["Al", 0.4169, 0.4678, 0.6958], ["O", 0.4782, 0.5464, 0.9606], ["Be", 0.3589, 0.2094, 0.786], ["O", 0.4989, 0.6469, 0.7006], ["Be", 0.7328, 0.7136, 0.9442], ["O", 0.7884, 0.1014, 0.9607], ["O", 0.7216, 0.0674, 0.711], ["O", 0.8622, 0.9891, 0.9133], ["O", 0.0237, 0.9735, 0.6611], ["O", 0.8185, 0.4841, 0.9115], ["O", 0.3211, 0.0076, 0.7121], ["O", 0.246, 0.457, 0.8907], ["O", 0.9635, 0.6639, 0.8665], ["O", 0.7917, 0.4093, 0.8521], ["O", 0.9135, 0.3539, 0.763], ["O", 0.7826, 0.1704, 0.8578], ["Al", 0.5576, 0.4845, 0.8272], ["Be", 0.8208, 0.2163, 0.7854], ["Be", 0.6802, 0.9522, 0.8016], ["Be", 0.2139, 0.6763, 0.7405], ["O", 0.4467, 0.4348, 0.6596], ["O", 0.652, 0.6383, 0.9153], ["Be", 0.1691, 0.221, 0.7787], ["O", 0.1454, 0.6149, 0.7112], ["Be", 0.1107, 0.116, 0.6777], ["O", 0.3756, 0.7859, 0.8846], ["Be", 0.4945, 0.7431, 0.6768], ["Al", 0.3355, 0.9719, 0.7499], ["Be", 0.2357, 0.6601, 0.8921], ["Be", 0.4019, 0.056, 0.682], ["Be", 0.7899, 0.5002, 0.6777], ["O", 0.8096, 0.6454, 0.9596], ["Be", 0.0737, 0.4128, 0.7665], ["Be", 0.8918, 0.0554, 0.7894], ["O", 0.8417, 0.7817, 0.7674], ["O", 0.8036, 0.7999, 0.8692], ["O", 0.6845, 0.6284, 0.8057], ["Be", 0.628, 0.0136, 0.8558], ["O", 0.4942, 0.3689, 0.7082], ["O", 0.2082, 0.3757, 0.9575], ["O", 0.1279, 0.5748, 0.866], ["Al", 0.8427, 0.4446, 0.743], ["Be", 0.8432, 0.5263, 0.9486], ["O", 0.9817, 0.8806, 0.8211], ["Al", 0.2342, 0.3488, 0.92], ["O", 0.1534, 0.8079, 0.6621], ["Be", 0.1429, 0.1037, 0.9481], ["Al", 0.3988, 0.2302, 0.8979], ["O", 0.2987, 0.2518, 0.7588], ["O", 0.7161, 0.245, 0.8042]]}, "definitions": "The barrier for holes is the channel's valence edge less the insulator's, and that for electrons is the insulator's conduction edge less the channel's. By our own rule, the glass's valence edge passes over one filled level for every 20 anions, which in oxides usually puts it 0.2 to 0.7 eV under the highest, and with nitrogen can put it further. Its conduction edge passes over up to as many empty levels that are spread over fewer than ten atoms.", "run_times": ["r²SCAN and HSE06 on the channel's crystal (4 atoms): 11 s on 16 vCPUs (Intel Xeon).", "melt, quench and vibrations of the glass with PET-MAD, 6 runs (147 atoms): 2,526 to 6,368 s each on 4 vCPUs (AMD EPYC).", "r²SCAN relaxation of the glass in the DFT code, 6 runs (147 atoms): 114 to 233 s each on 16 vCPUs (AMD EPYC).", "levels of the glass in the DFT code, once with HSE06 and twice with dielectric-dependent PBE0, 6 runs (147 atoms): 139 to 283 s each on 16 vCPUs (AMD EPYC, Intel Xeon).", "melt and quench of the insulator on the channel with PET-MAD, 10 runs (324 atoms): 936 to 5,584 s each on 16 vCPUs (AMD EPYC, Intel Xeon).", "r²SCAN relaxation of the stack in the DFT code, 10 runs (414 atoms): 238 to 607 s each on 16 vCPUs (AMD EPYC, Intel Xeon)."]}